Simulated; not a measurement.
{"formula": "Ti2Ta2Zn", "space_group": "Fmmm", "property": "a calculation that gave no result", "of": {"calculation": "magnetocrystalline anisotropy", "settings": {"functional": "r2SCAN", "self-consistent": false}}, "method": {"name": "magnetocrystalline anisotropy, for the crystal as relaxed in r²SCAN", "program": "dft"}, "notes": ["The remaining notes are on the crystal's structure and ground state.", "r²SCAN can give a metal moments that are too large, or that the real one lacks, and can choose the wrong order."], "structure": {"cell": {"a": 3.508, "b": 4.305, "c": 22.461}, "sites": [["Ti", "8i", 0, 0, 0.4051], ["Ta", "8i", 0, 0, 0.1961], ["Zn", "4a", 0, 0, 0]], "relaxed_in": "r²SCAN", "starting_structure": "a calculated one from the Alexandria database"}, "ground_state": {"method": "r²SCAN", "program": "dft", "energy_above_hull_meV_per_atom": 64, "magnetic_order": "antiferromagnetic"}, "notes_on_the_results": {"notes": ["The anisotropy is not settled, since the spins' response to spin–orbit coupling could not be solved."]}, "run_times": {"this_calculation": ["r²SCAN single point with force-theorem magnetic anisotropy, stopped by an error (5 atoms, 495 k-points, spin-polarised): 78 s on 16 vCPUs (Intel Xeon)."]}}